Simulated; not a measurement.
{"formula": "NiSn2", "space_group": "P-1", "property": "Mössbauer parameters", "of": {"nucleus": "119Sn"}, "method": {"name": "r²SCAN", "program": "dft", "known_error": "In our tests its isomer shifts missed 27 measured ones by 0.12 mm/s on average, and its splittings were typically a quarter off, and too large for tin(II)."}, "notes": ["The parameters are for atoms at rest. Velocities are for the γ ray of 23.87 keV. The splitting has the sign of eQVzz, for the excited level's tabulated quadrupole moment Q of −132 mb (Stone, IAEA, INDC(NDS)-0833, 2021). A site's number counts its element's sites in the structure's order.", "The isomer shift is against CaSnO₃ or SnO₂, from the density at the nucleus by a straight line that is fitted to the measured shifts of 27 sites. How well it ranks similar crystals hasn't been tested.", "Spin–orbit coupling is left out, which can move the gradients at and beside Sn. In our tests it moved some heavy elements' by next to nothing, and Bi's in Bi₂Se₃ by over half.", "The remaining notes are on the crystal's structure and ground state.", "The crystal's structure is within 0.1 Å of space group C2/m.", "r²SCAN puts grey tin, the reference for Sn, about 0.1 eV per atom too far below white tin, the metal (against the real difference in Mehl et al., arXiv:2010.07168). So a metal's formation energy can be about 0.1 eV too high for each Sn atom, as our fit to measured intermetallics also finds, with a wide scatter. That changes its energy above the hull only where elemental Sn is a competing phase."], "structure": {"cell": {"a": 4.08, "b": 5.018, "c": 6.477, "alpha": 76.27, "beta": 71.83, "gamma": 89.89}, "sites": [["Ni", "2i", 0.2163, 0.3377, 0.0693], ["Sn", "2i", 0.1662, 0.8122, 0.1691], ["Sn", "2i", 0.4202, 0.6969, 0.6541]], "relaxed_in": "r²SCAN", "starting_structure": "a calculated one from the Alexandria database"}, "values": {"sites": {"Sn1": {"isomer_shift_mm_per_s": 2.21, "quadrupole_splitting_mm_per_s": 1.52, "Vzz_1e21_V_per_m2": -17.1, "asymmetry": 0.67, "Vzz_axis": "along b (towards a neighbouring Ni)"}, "Sn2": {"isomer_shift_mm_per_s": 2.34, "quadrupole_splitting_mm_per_s": -1.19, "Vzz_1e21_V_per_m2": 13.9, "asymmetry": 0.44, "Vzz_axis": "along b"}}, "mean_isomer_shift_mm_per_s": 2.27}, "ground_state": {"method": "r²SCAN", "program": "dft", "energy_above_hull_meV_per_atom": 89, "magnetic_order": "none"}, "notes_on_the_results": {"notes": ["By Löwdin's projections, Sn1's valence shell holds 1.56 s and 2.59 p electrons, of which the p orbital along the axis of Vzz holds 0.98 electrons, and the two across it 0.80 each on average; Sn2's valence shell holds 1.57 s and 2.54 p electrons, of which the p orbital along the axis of Vzz holds 0.74 electrons, and the two across it 0.90 each on average. These counts move charge from anions to cations, so they compare only between sites with like neighbours, and to about 0.03 electron. In our tests an imbalance of under 0.2 electron followed the gradient poorly. In a few test crystals an s electron was worth about +3.6 mm/s of shift, and a p electron −0.4.", "The remaining notes are on the crystal's structure and ground state.", "Another structure of this formula, one built by analogy with a form of PtSn₂, in space group Fm-3m, lies 78 meV per atom below the crystal."]}, "run_times": {"this_property": ["r²SCAN single point with electric field gradients, 2 runs (6 atoms): 76 s (3,264 k-points) and 86 s (1,638 k-points) on 16 vCPUs (Intel Xeon).", "r²SCAN single point (6 atoms, 700 k-points): 13 s on 16 vCPUs (AMD EPYC).", "Together these used 47 vCPU-minutes."]}}